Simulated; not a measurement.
{"formula": "Cu2InSeS2", "space_group": "Cc", "property": "electric field gradients and quadrupole couplings", "method": {"name": "r²SCAN", "program": "dft", "known_error": "In our tests on 74 crystals, 83 quadrupole couplings of various elements lay typically 10% from the measured ones, and within 25% four times in five, though small ones can be far off."}, "notes": ["The gradients are for atoms at rest. Vzz is the tensor's principal value of largest size. A coupling is the size of eQVzz/h, for the isotope's tabulated quadrupole moment Q (Stone, IAEA, INDC(NDS)-0833, 2021). A site's number counts its element's sites in the structure's order.", "Spin–orbit coupling is left out, which can move the gradients at and beside In. In our tests it moved some heavy elements' by next to nothing, and Bi's in Bi₂Se₃ by over half."], "caution": "Some of these results are doubtful; see the notes after them.", "values": {"sites": {"Cu1": {"Vzz_1e21_V_per_m2": -2.22, "asymmetry": 0.63, "Vzz_axis": "at 50° to its shortest bond (to S)", "isotope": "63Cu", "quadrupole_coupling_size_MHz": 11.8, "highest_NQR_line_MHz": 6.28}, "Cu2": {"Vzz_1e21_V_per_m2": 1.7, "asymmetry": 0.56, "Vzz_axis": "towards a neighbouring Se", "isotope": "63Cu", "quadrupole_coupling_size_MHz": 9.06, "highest_NQR_line_MHz": 4.77}, "In": {"Vzz_1e21_V_per_m2": -3.66, "asymmetry": 1.0, "isotope": "115In", "quadrupole_coupling_size_MHz": 68.3, "highest_NQR_line_MHz": 10.4}, "Se": {"Vzz_1e21_V_per_m2": 11.0, "asymmetry": 0.22}, "S1": {"Vzz_1e21_V_per_m2": -5.03, "asymmetry": 0.59, "isotope": "33S", "quadrupole_coupling_size_MHz": 8.43, "highest_NQR_line_MHz": 4.45}, "S2": {"Vzz_1e21_V_per_m2": 4.94, "asymmetry": 0.13, "isotope": "33S", "quadrupole_coupling_size_MHz": 8.29, "highest_NQR_line_MHz": 4.15}}}, "structure": {"cell": {"a": 6.745, "b": 11.7, "c": 6.699, "beta": 109}, "sites": [["Cu", "4a", 0, 0.0898, 0], ["Cu", "4a", 0.0071, 0.2544, 0.4813], ["In", "4a", 0.4976, 0.0906, 0.4955], ["Se", "4a", 0.4017, 0.4152, 0.1249], ["S", "4a", 0.3611, 0.0927, 0.1001], ["S", "4a", 0.3632, 0.262, 0.6253]], "relaxed_in": "r²SCAN", "starting_structure": "a calculated one from the Open Quantum Materials Database"}, "ground_state": {"method": "r²SCAN", "program": "dft", "energy_above_hull_meV_per_atom": 5, "magnetic_order": "none"}, "notes_on_the_results": {"notes": ["At Cu2, a coarser mesh of k-points changes the gradient by 5%.", "By Löwdin's projections, Cu1's d orbitals hold 9.68 electrons, and dxy + dx²−y² − (dxz + dyz)/2 − dz² is −0.04, with z along the axis of Vzz; Cu2's d orbitals hold 9.69 electrons, and dxy + dx²−y² − (dxz + dyz)/2 − dz² is −0.01, with z along the axis of Vzz. These counts move charge from anions to cations, so they compare only between sites with like neighbours, and to about 0.03 electron. A positive imbalance makes Vzz more positive, but uneven p orbitals, which aren't counted, often outweigh it.", "At In, Se, S1 and S2, a coarser mesh of k-points may change the gradient by up to a quarter, or by 0.04 × 10²¹ V/m² where it is small.", "Where the asymmetry is near 1, Vzz's sign and axis say little."]}, "run_times": {"this_property": ["r²SCAN single point with electric field gradients, 2 runs (12 atoms): 27 s (360 k-points) and 57 s (900 k-points) on 16 vCPUs (AMD EPYC).", "r²SCAN single point (12 atoms, 360 k-points): 61 s on 16 vCPUs (AMD EPYC).", "Together these used 39 vCPU-minutes."]}}